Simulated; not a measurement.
{"formula": "PdAs2", "space_group": "Pnnm", "property": "relaxed structure and formation energy", "method": {"name": "r²SCAN", "program": "dft", "known_error": "On compounds other than oxides and halides in our tests, it missed measured formation enthalpies by 0.06 eV per atom and volumes by 1.6% on average. Its competing phases and elements may have used any of our builds. Put on one zero, their energies agreed within 0.13 meV per atom in nine of ten, but about one magnetic run in fifty ended in another state."}, "notes": ["A learned potential took the relaxation's first steps, and DFT finished it. No distortion of lower symmetry was looked for, except any that an order of spins or orbitals brings, so the crystal may be unstable against one.", "The hull is built from a list of measured and predicted phases of these elements, in the same method. Most of those were relaxed by a learned potential and then loosely by DFT, which in a few left the potential's cell as it was.", "In our tests the cohesive energies of 22 transition metals missed by 0.4 eV per atom on average, and a compound carries its elements' errors in proportion.", "The states at the Fermi level are averaged over about 0.1 eV."], "structure": {"cell": {"a": 4.853, "b": 6.059, "c": 3.843}, "sites": [["Pd", "2a", 0, 0, 0], ["As", "4g", 0.1992, 0.3788, 0]], "relaxed_in": "r²SCAN", "before_relaxation": {"source": "a calculated one from the Alexandria database", "space_group": "Pnnm", "cell": {"a": 4.893, "b": 6.109, "c": 3.887}, "sites": [["Pd", "2a", 0, 0, 0], ["As", "4g", 0.2009, 0.3779, 0]]}}, "values": {"formation_energy_eV_per_atom": -0.322, "energy_above_hull_meV_per_atom": 22, "cohesive_energy_eV_per_atom": 3.6, "band_gap_eV": 0.0, "states_at_fermi_level_per_eV_per_atom": 0.26, "unenhanced_sommerfeld_coefficient_mJ_per_K2_per_mol_of_atoms": 0.6, "density_g_per_cm3": 7.53, "volume_Å3_per_atom": 18.83, "magnetic_order": "none", "dimensions_of_bonding": 3, "is_polar": false, "nearest_neighbours_Å": {"As–As": 2.43, "Pd–As": 2.49}, "neighbours": {"Pd": "6 As (2 at 2.49 and 4 at 2.52 Å) [PdAs₆ octahedron, angles 81 to 99°]", "As": "1 As at 2.43 Å and 3 Pd (1 at 2.49 and 2 at 2.52 Å)"}, "shortest_distances_of_other_pairs_Å": {"Pd–Pd": 3.84}, "lowest_mixture_of_other_formulas": [{"formula": "PdAs3", "space_group": "Im-3", "share_of_atoms": 0.747, "formation_energy_eV_per_atom": -0.21, "structure_is_by_analogy": true}, {"formula": "Pd11As8", "space_group": "C2/c", "share_of_atoms": 0.253, "formation_energy_eV_per_atom": -0.36, "structure_is_by_analogy": true}], "energy_above_that_mixture_meV_per_atom": -75}, "measured": ["Measured on PdAs2 (Pa-3): density 7.9 g/cm³.", "Measured on PdAs2 (pyrite, Pa-3): density 7.94 g/cm³ (298 K).", "Measured on PdAs2 (pyrite, Pa-3): density 7.935 g/cm³ (298 K).", "Measured on As2Pd (Pa-3): volume 17.87 Å³/atom (diffraction)."], "notes_on_the_results": {"notes": ["Through its 6 As, Pd shares edges with 2 Pd, and corners with 8 Pd (Pd–As–Pd 120°).", "The formation energy is relative to fcc Pd (ferromagnetic in r²SCAN, unlike the real metal; the moments lower that metal by about 10 meV per Pd atom) and black As (not its usual form).", "The crystal lies 22 meV per atom above another structure of this formula, a measured one (COD 9012346) in space group Pa-3. That structure has a formation energy of −0.345 eV per atom and 18.3 Å³ per atom, and is listed with 12 atoms in its primitive cell. On its own mesh of k-points, that structure's gap is zero in r²SCAN.", "The relaxed crystal is itself among the listed phases, one built by analogy with a form of NiAs₂.", "No lower state came from starting with parallel spins.", "Its electrons could fill whole bands, but these overlap the next by at least 1.77 eV."]}, "run_times": {"relaxation_and_ground_state": ["The learned potential PET-MAD, first guess at the structure, which DFT may not use (6 atoms): 11 s on 4 vCPUs (Intel Xeon).", "r²SCAN single point, 5 runs (6 atoms): from 10 s (280 k-points, light settings) to 20 s (756 k-points) on 4 vCPUs (Intel Xeon), summing to 76 s.", "r²SCAN relaxation (6 atoms, 320 k-points, 6 steps): 25 s on 4 vCPUs (Intel Xeon).", "r²SCAN relaxation (6 atoms, 756 k-points, 6 steps): 20 s on 16 vCPUs (AMD EPYC).", "r²SCAN single point with band energies (6 atoms, 400 k-points, bands at 320 k-points): 6 s on 16 vCPUs (Intel Xeon).", "Together these used 14 vCPU-minutes."]}}